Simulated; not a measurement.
{"formula": "V2Mo3Cr2", "space_group": "C2/m", "property": "Bader charges", "method": {"name": "r²SCAN, with Bader's analysis of the density", "program": "our DFT code", "known_error": "In our tests on over 100 crystals, our DFT code's and VASP's mean charges of an element differed by 0.01 e in the median, and by about 0.3 e at most, in perchlorates, where our DFT code's match a calculation with all the electrons."}, "notes": ["A Bader charge is not an oxidation state: in a salt it's usually smaller, and in an alloy it also counts how the atoms share the space.", "Our own script averages the atoms' charges, and gives any maximum of the density on a bond between two like atoms of a non-metal or metalloid to those atoms.", "Electrons between the atoms, as in an electride, count as an atom's unless the density has a maximum there.", "The remaining notes are on the crystal's structure and ground state.", "r²SCAN puts the magnetic metals Cr, Fe and Co too low in energy beside many of their compounds, so one that has been made can seem unstable, most of all where that element is among its competing phases.", "r²SCAN can give a metal moments that are too large, or that the real one lacks, and can choose the wrong order."], "values": {"mean_charges_e": {"V": 0.59, "Mo": -0.34, "Cr": -0.09}, "mean_basin_volumes_Å3": {"V": 11.3, "Mo": 16.5, "Cr": 13.4}}, "structure": {"cell": {"a": 9.585, "b": 3.045, "c": 6.863, "beta": 98.48}, "sites": [["V", "4i", 0.4279, 0, 0.2918], ["Mo", "2a", 0, 0, 0], ["Mo", "4i", 0.2858, 0, 0.8504], ["Cr", "4i", 0.1422, 0, 0.4317]], "relaxed_in": "r²SCAN", "starting_structure": "a calculated one from the Alexandria database"}, "ground_state": {"method": "r²SCAN", "program": "our DFT code", "energy_above_hull_meV_per_atom": 96, "magnetic_order": "antiferromagnetic"}, "run_times": {"this_property": ["Our DFT code, r²SCAN single point with Bader charges (14 atoms, 480 k-points, spin-polarised): 54 s on 16 vCPUs (AMD EPYC)."]}}